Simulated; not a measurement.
{"formula": "Tl3Th2PuTe6", "space_group": "C2/m", "property": "plasma frequency and Fermi velocity", "method": {"name": "r²SCAN+rVV10", "program": "The DFT code and BoltzTraP2 26.3.1", "known_error": "In our tests on 28 metals, its plasma frequencies missed the measured ones by 13% in the median and were mostly too high, most of all in the magnets Fe and FeSn, at 1.7 and 2.6 times the measured."}, "notes": ["BoltzTraP2 interpolated the bands from 398 irreducible k-points. The sums over the Fermi surface are at 300 K, without spin–orbit coupling. The plasma frequency is Drude's, unscreened. All electrons are taken to have one mean free path λ, which isn't calculated. Correlations that make electrons heavier are left out.", "In reality an actinide's 5f bands are much changed by spin–orbit coupling and by correlation, which are left out, so these figures are only a rough guide wherever those bands reach the Fermi level.", "These are the figures of the magnetic order that is given, and can change much with that order.", "The remaining notes are on the crystal's structure and ground state.", "A partly filled 5f shell has several states in r²SCAN, and a calculation can end in one that is up to 0.1 eV per atom above the lowest, with another gap and another ranking of the magnetic orders. In our tests, r²SCAN's volumes for metals with moments on plutonium ran from 6% too small to 10% too large.", "The ground state's moments on plutonium are the spins alone, without the orbital moments that spin–orbit coupling brings. The real moments on plutonium, and their order, may be quite different, and in many such metals they vanish.", "DFT can miss strong correlation in the 5f bands of plutonium, so the real states at the Fermi level may be quite different.", "r²SCAN+rVV10 can give a metal moments that are too large, or that the real one lacks, and can choose the wrong order."], "caution": "The crystal's structure or ground state is in some doubt; see the notes after the results.", "structure": {"cell": {"a": 7.711, "b": 13.375, "c": 8.658, "beta": 107.31}, "sites": [["Tl", "2a", 0, 0, 0], ["Tl", "4g", 0, 0.3354, 0], ["Th", "4h", 0, 0.1676, 0.5], ["Pu", "2d", 0, 0.5, 0.5], ["Te", "4i", 0.2365, 0, 0.7229], ["Te", "8j", 0.2442, 0.3316, 0.726]], "relaxed_in": "r²SCAN+rVV10", "starting_structure": "a calculated one from the Alexandria database"}, "values": {"plasma_frequency_eV": 1.41, "rms_fermi_velocity_1e5_m_per_s": 2.59, "resistivity_times_mean_free_path_1e-16_ohm_m2": 65.9, "lowest_plasma_frequency_eV": 0.27, "highest_plasma_frequency_eV": 1.73, "resistivity_times_mean_free_path_along_best_axis_1e-16_ohm_m2": 44.3, "resistivity_times_mean_free_path_along_worst_axis_1e-16_ohm_m2": null, "spin_polarisation_of_current_percent": 96}, "ground_state": {"method": "r²SCAN+rVV10", "program": "dft", "energy_above_hull_meV_per_atom": 64, "magnetic_order": "ferromagnetic", "kind_of_order_is_decided_in_this_method": false}, "notes_on_the_results": {"notes": ["The plasma frequency is 1.73 eV along a, 1.71 along b and 0.27 normal to the ab plane, with a root mean square of 1.41.", "The resistivity times λ is 44.3 × 10⁻¹⁶ Ω m² along a, 44.9 along b and 1500 normal to the ab plane, with a harmonic mean of 65.9. A product of over 999 isn't given as a value, since it is only rough, and the k-mesh's noise can make it far too low.", "The mean plasma frequency is 1.40 eV for the majority spin and 0.20 eV for the minority spin, which add in squares. In these sums the two spins have 0.37 and 0.03 states per eV and atom, with root-mean-square velocities of 2.67 and 1.27 × 10⁵ m/s. With one relaxation time, the current's spin polarisation is 96%, in favour of the majority spin.", "The remaining notes are on the crystal's structure and ground state.", "The magnetic order is undecided, since the lowest states are too close to rank with confidence.", "Spin–orbit coupling takes the ground state's density of states at the Fermi level from 0.43 to 0.59 per eV per atom. So large a change may come from a sharp peak, and is then unreliable."]}, "run_times": {"this_property": ["r²SCAN+rVV10 single point with band energies, 5 runs (12 atoms, 245 k-points, spin-polarised): from 3.6 min (bands at 55 k-points) to 5.6 min (bands at 398 k-points) on 16 vCPUs (Intel Xeon), summing to 24 min.", "BoltzTraP2, band interpolation and Boltzmann transport, 3 runs (12 atoms, 11 bands): from 3 s (55 irreducible k-points) to 4 s (398 irreducible k-points) on 4 vCPUs (Intel Xeon), summing to 10 s.", "Together these used 6.4 vCPU-hours."]}}